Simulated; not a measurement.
{"formula": "FeGaAl", "space_group": "I4mm", "property": "magnetocrystalline anisotropy and orbital moments", "method": {"name": "r²SCAN with spin–orbit coupling, in the projected form, by second variation, summed by tetrahedra", "program": "dft", "known_error": "On 20 ferromagnetic metals in our tests, given their measured structures and orders, it had the measured easy direction for 16 and the anisotropy constant within a factor of two for 10, but another order can reverse its sign. r²SCAN has no unique form for spins that can tilt. On 60 random magnets with small cells, in the DFT code but with smearing, older PAW data and coarser k-meshes, the spin–orbit part in its multicollinear form, which we trust less, differed from the projected form's by a median of 21%, and had the other sign for 6. In the projected form, second variation came within 10% of self-consistent runs for 56 of the 58 of those that had both."}, "notes": ["In the calculated order, spins are opposed in all of the Fe–Fe pairs at 3.07 Å and in none at 4.34 Å. The real crystal's pattern can be another.", "The anisotropy is for 0 K, and includes the dipolar energy. We haven't tested the orbital moments against measurements.", "The remaining notes are on the crystal's structure and ground state.", "r²SCAN puts the magnetic metals Cr, Fe and Co too low in energy beside many of their compounds, so one that has been made can seem unstable, most of all where that element is among its competing phases.", "r²SCAN can give a metal moments that are too large, or that the real one lacks, and can choose the wrong order."], "caution": "The crystal's structure or ground state is in some doubt; see the notes after the results.", "structure": {"cell": {"a": 3.069, "c": 8.237}, "sites": [["Fe", "2a", 0, 0, 0], ["Ga", "2a", 0, 0, 0.3421], ["Al", "2a", 0, 0, 0.6576]], "relaxed_in": "r²SCAN", "starting_structure": "a calculated one from the Alexandria database"}, "values": {"anisotropy_constant_MJ_per_m3": 0.03, "anisotropy_energy_meV_per_magnetic_atom": 0.0073, "easy_axis": "c", "hard_axis": "[110]", "direction_is_clear_of_the_k_point_error": true, "orbital_moments_μB": {"spins along c": {"Fe": 0.035}, "spins along [1 −1 0]": {"Fe": 0.035}}}, "ground_state": {"method": "r²SCAN", "program": "dft", "energy_above_hull_meV_per_atom": 68, "magnetic_order": "antiferromagnetic"}, "notes_on_the_results": {"notes": ["Spin–orbit coupling is added to the collinear state by second variation. In r²SCAN the spin moments within atomic spheres are Fe ±1.38 μB.", "The easiest direction is c. Spins along [1 −1 0] cost 0.0073 meV per magnetic atom more, and along [110], the hardest, 0.0125. The barrier between the first two is K = 0.0300 MJ/m³, to within about 0.0047 from the k-points and how they are summed. The order has less symmetry than the crystal, and this is for the domain whose spins are reversed by the shortest step along [1 −1 1] and kept by that along [111].", "In meV per magnetic atom, the energy along [1 −1 0] less that along c is made of +0.0011 from spin–orbit coupling in second variation with smearing, +0.0004 from removing the smearing and +0.0058 from the dipolar fields between the atoms (without a sample's shape). Half the change in each element's spin–orbit energy is Fe −0.0011, Ga +0.0030, Al −0.0004. That splits what two elements cause together equally between them, and would add up to the first part if second order were exact. Here the shares add up to +0.0016, which is far from it, so they are at best a rough guide to which element causes the anisotropy.", "Orbital moments are means over a site's atoms, projected on orthogonalised (Löwdin) atomic orbitals, in second variation, and positive where parallel to the atom's spin.", "The dipolar part is summed over the spin density of the run without spin–orbit coupling. It leaves out each atom's field on itself, taking an atom to be all the points that lie nearest to it. With touching spheres as the atoms, it would be +0.0046 meV per magnetic atom, in place of +0.0058.", "In its projected form, r²SCAN sees the spin density only along the direction that is being tested, so a tilt of the spins away from that direction has no exchange field.", "The finest k-mesh has 5,400 points. The directions' energies are summed on it by tetrahedra, which have no smearing but converge more slowly with the k-mesh. The density, the spin and orbital moments and the elements' shares have a Gaussian smearing of 0.1 eV. The PAW data and the cutoff, of 561 eV, are the defaults of the DFT code.", "The remaining notes are on the crystal's structure and ground state.", "In its magnetic order, a distortion strains the crystal by up to 0.3%, which is averaged out in the structure that is given."]}, "run_times": {"this_property": ["r²SCAN single point (6 atoms, 675 k-points, spin-polarised): 15 s on 4 vCPUs (Intel Xeon).", "NumPy and SciPy, dipolar sum over the spin density: 2 s on 4 vCPUs (Intel Xeon).", "r²SCAN single point with force-theorem magnetic anisotropy, continued from the converged state (6 atoms, 675 k-points, 5,400-point k-mesh for the non-self-consistent bands, spin-polarised): 3.5 min on 4 vCPUs (Intel Xeon).", "Together these used 15 vCPU-minutes."]}}